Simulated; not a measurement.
{"step": "NiCp(NO)* → Ni(Cp)* + NO*", "covered_by": "N(CH3)2*, 3 in the cell, or 2.9 a nm²", "abbreviations": {"Cp": "cyclopentadienyl, C5H5"}, "face": "δ-Ni₂Si(100)", "about": "Part of a network of reactions for the thermal atomic layer deposition of Ni2Si on itself. The slab was cut from the crystal at rev-vdW-DF2's lattice (a = 5.016, b = 3.715, c = 7.040 Å), and is 6.9 Å thick, with its lowest 44% of atoms held and Ni outermost. In rev-vdW-DF2 it had the lowest surface energy, by only 1 to 3%, of 57 endings of 9 low-index faces that aren't polar, each in its smallest cell, at chemical potentials midway between those of the film's equilibria with its two neighbouring solids. In rev-vdW-DF2's tests of this slab with Cl, CO and an adatom, a finer k-mesh than the energies' moved an energy of adsorption by up to 0.007 eV (0.5%), a wider cell (where the site was the same) by 0.009 eV (0.7%), and more held layers by 0.07 eV (5.0%), where the percentages are of those energies' mean size. The film is taken to be this form of the crystal, though it may grow in another, or be amorphous.", "method": "Plane-wave PAW DFT in our DFT code. rev-vdW-DF2 made the structures and vibrations, from starts that learned potentials proposed, and r²SCAN+rVV10, optB88-vdW and RPBE are single points on those structures. optB88-vdW is close kin to rev-vdW-DF2, so their agreement shows little. RPBE has no dispersion, so it binds large fragments too weakly, to the slab and to each other. A star marks what is adsorbed. Energies are electronic, with no zero-point energy unless they say so. PET-MAD ran with D3 dispersion. The slab is Ni48Si24, with its lowest 32 atoms held, in a cell of 1.05 nm² by 25 Å, with a dipole correction. Its k-mesh is 2×2 shifted for structures and 3×3 for energies, which are extrapolated from a Gaussian smearing of 0.2 eV. Each energy had a search for lower electronic states. rev-vdW-DF2's also tested for a magnet, and the other methods have spin only where it found one. In a bond or a structure the slab's atoms are marked (s) and the layer's (l), and z is from the slab's highest atom under the layer alone. Atoms count as bonded within 1.22 times the sum of their covalent radii plus 0.1 Å, and hollows of different stacking aren't told apart. Wavenumbers are with the slab held still, so by the reduced mass the stretch of a bond to one of its atoms is too low, by up to about half where that atom is much the lighter. The layer is held still too, so the stretch of a heavy atom's bond to one of its light atoms can be several times too low. The layer's copies are spectators, and whatever the equation names is added to them. Every structure has that same count, which stay whole on the slab but are arranged anew, and its energy is taken against the layer alone, as its own search arranged it, which needn't be the lowest way. What is added can squeeze the spectators into the rest of a small cell, which can cost more than on a wide face at this coverage. Only a metal atom that is added, bare or in a complex, may bond to spectators, and not if one of its ligands is their like. Any other bond to one counts as another species, and so as another step. Whether such a layer would form, or last at a process's temperature, isn't tested here. Each reactant and product is at its lowest found, in a cell of its own with the whole layer. But NiCp(NO)* was sought by landing the free molecule, so a lower form may lie behind a barrier. A path may pass through such a form, and the values still count from the given one.", "the_layer_alone_in_rev-vdW-DF2": {"copies_by_their_bonds": {"N to 1 Ni and 1 Si": 3}, "it_rebuilds_the_face": "It moves atoms of the slab by up to about 0.8 Å."}, "search": "The learned potential PET-MAD began 18 scans and 40 guesses with the bonds half made, tried tops in 64 further arrangements of the spectators, and refined the lowest. DFT tried 2 of its lowest paths, and a lower one may exist. Moves between sites, of the spectators too, are taken to be faster than the step.", "known_errors": ["Against 15 barriers of small molecules on Ru, Rh, Ir and NiAl, derived from measurements (three are those of functionals that match molecular beams, one of them RPBE), the mean absolute error was 0.41 eV (46% of the mean size) in rev-vdW-DF2, 0.50 (55%) in r²SCAN+rVV10, 0.35 (39%) in optB88-vdW and 0.16 (18%) in RPBE. On average rev-vdW-DF2 put the 7 from the gas 0.56 eV (77%) too low, the 5 splittings on the surface 0.29 eV (31%) too low and the 3 recombinations 0.28 eV (22%) too high. In rev-vdW-DF2, 29 differences between them of over 0.2 eV (0.87 on average) were 58% off, and 86% had the right sign. So rev-vdW-DF2 missed our pass mark (0.2 eV and 25%, with differences under 50% off and 85% right in sign). RPBE met it. Trends between faces are barely tested. No measured case had a halogen, a precursor or a large ligand, or was on Mo or a silicide.", "In all 26 whole reactions that were checked against tabulated enthalpies (of metal halides, carbonyls and RuO₄), all four methods put the way from the gaseous precursor to the film too far uphill, by a mean 1.6 to 1.9 eV a molecule (47% to 57% of the mean size). Their spread doesn't show this error, and how it's shared among the steps is unknown.", "That check is of clean faces. Among spectators only two values were checked, water's binding among O on Ru and CO's barrier to burning among O on Rh (with 0.44 of a layer, against the measured 0.5), and the mean absolute error was 0.18 eV (20% of the mean size) in rev-vdW-DF2, 0.33 (37%) in r²SCAN+rVV10, 0.18 (21%) in optB88-vdW and 0.27 (30%) in RPBE. These are too few for a pass.", "A lower arrangement may exist. A fragment that is no step's reactant has seldom had such a start.", "Of 161 random states and tops on covered faces, a search twice as long from another seed found one lower by over 0.1 eV for 29 (18%), by 1.12 eV at most, and only a higher one for 25. It found one for 1 of the 2 that had none.", "In 14 random cases with no spin in the narrower cells, VASP's r²SCAN+rVV10 gave the saddles' heights over their two ends within 0.008 eV of this program's on average (1.0% of their mean size), and 0.04 eV at worst."], "outcome": "The top is a saddle that was converged on DFT's forces, with a negative curvature along its mode. DFT relaxations from its two sides gave the structures before and after it. Those could stop at 0.05 eV/Å, so either may be a shelf and no true minimum.", "top_above_the_reactants_eV": {"covered": {"rev-vdW-DF2": 0.66, "r²SCAN+rVV10": 0.5, "optB88-vdW": 0.7, "RPBE": 1.07, "range": "0.57 eV, 78% of their mean size (0.20 eV without RPBE)"}, "clean": {"rev-vdW-DF2": 0.61, "r²SCAN+rVV10": 0.67, "optB88-vdW": 0.6, "RPBE": 0.44}}, "top_above_the_free_molecule_eV": {"covered": {"rev-vdW-DF2": -1.54, "r²SCAN+rVV10": -2.0, "optB88-vdW": -1.44, "RPBE": 0.89, "range": "2.89 eV, 197% of their mean size (0.56 eV without RPBE)", "signs": "differ, but only by RPBE's"}, "clean": {"rev-vdW-DF2": -2.33, "r²SCAN+rVV10": -2.6, "optB88-vdW": -2.27, "RPBE": -0.9}}, "rise_of_the_top_from_the_clean_face_eV": {"rev-vdW-DF2": 0.79, "r²SCAN+rVV10": 0.6, "optB88-vdW": 0.83, "RPBE": 1.78, "range": "1.18 eV, 118% of their mean size (0.23 eV without RPBE)", "signs": "agree"}, "entrance": "PET-MAD pressed the molecule through the layer onto the slab and lifted it off in several ways, and DFT relaxed only the highest point of the lowest one or two, with the height of its centre held and springs that keep its bonds from stretching far, which can raise it. A point whose layer then moved by over 0.8 Å is passed over, so the easiest way in may be lower. It lay 5.1 Å from the slab, and at -0.17 eV against the free molecule in rev-vdW-DF2. So no clear barrier over the gas was seen, but the potential may hide one further in. The layer moved by up to 0.3 Å in that relaxation, so a point further in may lie higher.", "rates": {"about": "By transition-state theory, at kT/h over the highest in free energy of the top and the two sides, with no tunnelling, diffusion or count of equivalent paths. Where two fragments meet, a constant is per site, and is to be multiplied by both coverages. The adsorbate's atoms vibrate harmonically on a rigid slab, with imaginary modes and those under 50 cm⁻¹ raised to that, which understates the entropy of what is loosely bound. They leave out the layer's own vibrations and the entropy of its arrangements. The products apart have no energy here, so no rise to them is counted.", "°C": [200, 300, 400], "forward": {"rev-vdW-DF2_zero_point_change_to_the_top_eV": -0.04, "rev-vdW-DF2_prefactor_over_the_top_at_300_°C_per_s": "4.2e+12", "log10_rate_constant_per_s": {"rev-vdW-DF2": [6.0, 7.2, 8.0], "r²SCAN+rVV10": [7.7, 8.6, 9.2], "optB88-vdW": [5.5, 6.8, 7.7], "RPBE": [1.6, 3.6, 5.0], "range": [6.1, 5.0, 4.2], "range_without_RPBE": [2.2, 1.8, 1.5]}}, "from_the_gas": {"about": "Of an ideal gas that is trapped at every collision, and then either leaves or takes this step, on 15 sites a nm². It assumes a free way to where the path begins, which may be a ready hole in the layer, so the real chance may be orders of magnitude lower.", "collisions_per_site_and_s_at_10_Pa": [6500.0, 5900.0, 5500.0], "log10_chance_per_collision_if_the_way_in_is_free": {"rev-vdW-DF2": [0.0, 0.0, 0.0], "r²SCAN+rVV10": [0.0, 0.0, 0.0], "optB88-vdW": [0.0, 0.0, 0.0], "RPBE": [-14.8, -13.2, -12.0], "range": [14.8, 13.2, 12.0], "range_without_RPBE": [0.0, 0.0, 0.0]}}}, "in_rev-vdW-DF2": {"apart": {"NiCp(NO)*": "Ni to 4 Ni and 2 Si; C to 1 Ni (×4); N to 1 Ni"}, "along_the_path": {"before": {"eV_against_the_top_on_the_structures_mesh": 0.0, "parting_Ni1–O13_Å": 2.12, "bonded": "Ni to 3 Ni and 2 Si; C to 1 Ni (×3); N to 2 Ni and 1 Si"}, "top": {"eV_against_the_top_on_the_structures_mesh": 0.0, "parting_Ni1–O13_Å": 2.29, "bonded": "Ni to 3 Ni and 2 Si; C to 1 Ni (×3); N to 2 Ni and 1 Si"}, "after": {"eV_against_the_top_on_the_structures_mesh": -0.2, "parting_Ni1–O13_Å": 3.26, "bonded": "Ni to 3 Ni and 2 Si; C to 1 Ni (×3); N to 2 Ni and 1 Si"}}, "at_the_top": {"bonds_to_the_slab_Å": {"Ni1–Si(s)": [2.31, 2.37], "Ni1–Ni(s)": [2.5, 2.69, 2.74], "C2–Ni(s)": [2.16], "C4–Ni(s)": [2.12], "C10–Ni(s)": [2.07], "N12–Si(s)": [1.86], "N12–Ni(s)": [1.9, 1.92]}, "own_bonds_Å": {"C2–C4": 1.41, "Ni1–C6": 2.13, "C4–C6": 1.46, "Ni1–C8": 2.12, "C6–C8": 1.42, "C2–C10": 1.48, "C8–C10": 1.48, "N12–O13": 1.29}, "bader_charge_e": -1.41, "bader_charges_e": {"Ni1": 0.2, "C2": -0.12, "C4": -0.13, "C6": -0.11, "C8": -0.12, "C10": -0.15, "N12": -0.68, "O13": -0.54}, "work_function_eV": {"the_layer_alone": 3.64, "with_it": 3.84}, "wavenumbers_cm-1": "70i 97 129 149 169 186 191 207 258 282 332 348 444 506 551 575 662 691 729 766 779 831 843 926 960 995 1041 1059 1125 1218 1250 1327 1346 1393 2966 3091 3101 3112 3128", "to_the_nearest_spectators_Å": ["H3–H(l) 2.09", "H5–H(l) 2.13", "N12–C(l) 3.18"], "structure_Å": "Ni1 0.00 0.00 0.43; C2 2.63 1.99 1.79; H3 3.49 2.63 1.95; C4 2.63 0.59 1.96; H5 3.50 -0.01 2.25; C6 1.25 0.15 2.15; H7 0.97 -0.80 2.59; C8 0.41 1.29 2.06; H9 -0.60 1.35 2.48; C10 1.23 2.48 1.77; H11 1.00 3.40 2.34; N12 -1.15 -2.45 0.63; O13 -0.95 -1.68 1.64; Ni(s) -0.48 -0.40 -1.99; Ni(s) 1.24 1.41 -1.57; Si(s) 1.79 -0.71 -0.84; Si(s) -0.90 1.82 -0.80; Ni(s) 0.22 -2.43 -0.72; Ni(s) 3.23 1.00 -0.03; Ni(s) 0.70 3.31 -0.05; Si(s) -2.12 -1.96 -0.88; Ni(s) -1.23 -4.27 0.09; H(l) 2.76 4.58 2.14; H(l) 4.85 -1.05 3.52; C(l) -3.02 -4.49 2.20"}}, "doubts": ["Some of these results are doubtful; see the notes after them."], "notes_on_the_results": {"doubts": ["NiCp(NO)* has a ring that lies on the surface, and holds its Ni by only one carbon, so it's well on the way to splitting.", "NiCp(NO)* on the clean face has a ring that lies on the slab, and holds its Ni by only one carbon, so it's well on the way to splitting."]}, "run_times": ["a search for a fragment's layers with the learned potential PET-MAD (144 atoms): 4,009 s on 16 vCPUs (AMD EPYC).", "anneals by molecular dynamics, and relaxations with a learned potential, and not DFT (99 atoms): 68 s on one shared H100.", "relaxations with a learned potential, and not DFT (99 atoms): 1 s on one shared H100.", "rev-vdW-DF2 relaxation of a slab in our DFT code, 5 runs (99 atoms): 47 to 251 s each on 16 vCPUs (AMD EPYC, Intel Xeon).", "rev-vdW-DF2 single point on a slab in our DFT code, with a search for lower electronic states, 3 runs (99 to 112 atoms): 27 to 1,057 s each on 16 vCPUs (AMD EPYC, Intel Xeon).", "a search for a fragment's poses with the learned potential PET-MAD (85 atoms): 647 s on 16 vCPUs (AMD EPYC).", "a search for a step's saddles with the learned potential PET-MAD, 2 runs (85 to 112 atoms): 1,114 to 2,313 s each on 16 vCPUs (AMD EPYC, Intel Xeon).", "a search for a fragment's poses among spectators with the learned potential PET-MAD (112 atoms): 3,362 s on 16 vCPUs (Intel Xeon).", "rev-vdW-DF2 search for a saddle and its ends in our DFT code, with the learned potential PET-MAD choosing the steps (112 atoms): 1,440 s on 16 vCPUs (Intel Xeon).", "r²SCAN+rVV10 single point on a slab in our DFT code, with a search for lower electronic states, 2 runs (99 to 112 atoms): 137 to 180 s each on 16 vCPUs (AMD EPYC).", "optB88-vdW single point on a slab in our DFT code, with a search for lower electronic states, 2 runs (99 to 112 atoms): 55 to 193 s each on 16 vCPUs (AMD EPYC, Intel Xeon).", "RPBE single point on a slab in our DFT code, with a search for lower electronic states, 2 runs (99 to 112 atoms): 34 to 79 s each on 16 vCPUs (AMD EPYC).", "rev-vdW-DF2 force constants of an adsorbate by finite differences in our DFT code, 3 runs (112 atoms): 426 to 964 s each on 16 vCPUs (AMD EPYC, Intel Xeon)."]}